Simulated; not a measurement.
{"formula": "YSbO4", "space_group": "P2_1/c", "property": "refractive index and optical absorption", "method": {"name": "r²SCAN by independent particles, moved to HSE06's gap, without excitons, local fields, phonons or spin–orbit coupling", "program": "dft", "known_error": "In our tests on 54 crystals with direct gaps over 1.2 eV, it missed the refractive index measured below the gap by 3% on average, while Abbe numbers were about a quarter too high, and absorption near the edge was often only half the measured."}, "notes": ["If p, d or f levels of Sb form a band edge, spin–orbit coupling mixes them, which can brighten a weak or forbidden transition, though not one that parity forbids, and can shrink the spread between polarisations.", "The remaining notes are on the crystal's structure and ground state.", "The gap in r²SCAN is typically 20 to 30% too narrow, by our tests."], "structure": {"cell": {"a": 7.585, "b": 5.345, "c": 7.482, "beta": 98.85}, "sites": [["Y", "4e", 0.1457, 0.2253, 0.3903], ["Sb", "4e", 0.3368, 0.7313, 0.1935], ["O", "4e", 0.1144, 0.5237, 0.1745], ["O", "4e", 0.1776, 0.0095, 0.1203], ["O", "4e", 0.3304, 0.6213, 0.9395], ["O", "4e", 0.4338, 0.0929, 0.8068]], "relaxed_in": "r²SCAN", "starting_structure": "a calculated one from the Alexandria database"}, "values": {"refractive_index_at_long_wavelengths": 1.94, "electronic_permittivity": 3.75, "refractive_index_at_589_nm": 1.97, "refractive_index_at_589_nm_by_polarisation": {"at 26° from a": 1.94, "at 35° from c": 1.98, "along b": 1.99}, "birefringence_at_long_wavelengths": 0.043, "birefringence_at_589_nm": 0.044, "abbe_number": 41, "onset_of_direct_absorption_at_1_per_μm_eV": 4.54, "onset_above_band_gap_eV": 0.18, "onset_of_direct_absorption_at_10_per_μm_eV": 5.44, "direct_absorption_at_589_nm_per_μm": 0, "efficiency_of_an_ideal_solar_cell_0.5_μm_thick_by_direct_absorption_percent": 0.0}, "ground_state": {"method": "r²SCAN", "program": "dft", "energy_above_hull_meV_per_atom": 0, "magnetic_order": "none"}, "notes_on_the_results": {"notes": ["Every transition is moved up by 1.03 eV, which makes the least direct gap 4.46 eV, as in HSE06. The band gap in HSE06 is 4.35 eV, and without phonons nothing is absorbed between the two.", "The transition across r²SCAN's least direct gap, at Γ, is weak: its Kane energy 2|p|²/m is 0.38 eV, as a mean over polarisations. The first transition at that point whose mean Kane energy is 1 eV or more lies 0.26 eV higher.", "Some polarisation reaches 1 per μm at 4.50 eV, and at 4.71 eV all of them do, a spread of 0.21 eV. The first polarisation lies along b and the last at 22° from a, 90° apart.", "Up to 11 eV, the mean ε₂, smoothed, has peaks of 2.2 at 6.6 eV and 6.0 at 10.3 eV.", "The onsets share the error of HSE06's gap. In our tests on crystals other than halides to which it gave 4 to 6 eV, HSE06 missed 14 measured band gaps by 0.4 eV on average, nearly always too narrow, and 28 edges of absorption by as much, either way."]}, "run_times": {"this_property": ["HSE06 single point with band energies (24 atoms, 16 k-points, bands at 1 k-point): 28 s on 16 vCPUs (AMD EPYC).", "r²SCAN single point with independent-particle optics, 2 runs (24 atoms, 54 k-points): 30 s (1 k-point for the optics, 57 empty bands) and 14 min (87 empty bands) on 4 vCPUs (AMD EPYC).", "Together these used 66 vCPU-minutes."]}}